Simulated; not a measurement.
{"formula": "HgCdTe2", "space_group": "P-4m2", "property": "Seebeck coefficient against doping and temperature", "of": {"carriers": "electrons"}, "method": {"name": "Boltzmann equation at a constant relaxation time, on r²SCAN's bands with spin–orbit coupling and without rVV10", "program": "The DFT code and BoltzTraP2 26.3.1", "known_error": "In our tests on six undoped semimetals at 300 K, it had the wrong sign in four, and missed the measured coefficients by 9 to 177 μV/K. In later tests with the DFT code on ScAs and WSi₂, whose bands overlap by over 1 eV, it had the right signs, and missed their small coefficients by up to 7 μV/K. In our tests on 18 doped crystals with gaps under 1 eV in r²SCAN, it missed 76 measured coefficients by 24 μV/K in the median, and nine in ten by under 100."}, "notes": ["BoltzTraP2 interpolated the bands from 110 k-points that symmetry leaves distinct, and misses further points near the edges by about 2 meV.", "The undoped values hang on the gap, and the coefficient above all on the assumption that electrons and holes have the same relaxation time.", "Each mass is that of one parabolic band with as many electrons and the same conductivity or Seebeck coefficient. Those are of the electrons alone, and count the undoped crystal's own among them.", "The values without an axis are for grains of all orientations side by side.", "While one sign of carrier conducts, the coefficient depends on how the relaxation time changes with energy, and not on its length. The second set of values has scattering in proportion to the density of states, which in doped crystals missed measurements by more, nearly always falling short, and sometimes had the wrong sign.", "Doping only moves the Fermi level in the static crystal's bands, which is crude at 10²¹ per cm³. Phonon drag and polarons are left out, and whether the crystal can be so doped or so heated isn't calculated.", "The remaining notes are on the crystal's structure and ground state.", "The ground state's two gaps alone don't show whether spin–orbit coupling has inverted the bands.", "With spin–orbit coupling a gap in r²SCAN+rVV10 is usually too narrow, unless the bands are inverted, so it needn't be nearer the real one than the gap without."], "caution": "Some of these results are doubtful; see the notes after them.", "structure": {"cell": {"a": 4.615, "c": 6.511}, "sites": [["Hg", "1a", 0, 0, 0], ["Cd", "1c", 0.5, 0.5, 0.5], ["Te", "2g", 0, 0.5, 0.2511]], "relaxed_in": "r²SCAN+rVV10", "starting_structure": "an ordered model of a disordered alloy, made by putting other elements into a structure from the Materials Project or the Crystallography Open Database and relaxing it with the learned potential PET-OMat"}, "values": {"net_doping_per_cm3": [1e+18, 1e+19, 1e+20, 1e+21], "seebeck_coefficient_microvolt_per_K": {"300 K": [-79, -40, null, null], "600 K": [-107, -77, null, null], "900 K": [-89, -106, null, null]}, "seebeck_coefficient_with_scattering_by_density_of_states_microvolt_per_K": {"300 K": [-7, -1, null, null], "600 K": [-33, -1, null, null], "900 K": [-35, -9, null, null]}, "seebeck_coefficient_by_axis_microvolt_per_K": {"a": {"300 K": [-79, -40, null, null], "600 K": [-107, -77, null, null], "900 K": [-89, -106, null, null]}, "c": {"300 K": [-78, -40, null, null], "600 K": [-106, -77, null, null], "900 K": [-88, -105, null, null]}}, "conductivity_over_relaxation_time_1e18_per_ohm_m_s": {"300 K": [0.65, 3.1, null, null], "600 K": [0.84, 3.0, null, null], "900 K": [1.5, 2.9, null, null]}, "conductivity_over_relaxation_time_by_axis_1e18_per_ohm_m_s": {"a": {"300 K": [0.66, 3.1, null, null], "600 K": [0.85, 3.0, null, null], "900 K": [1.5, 2.9, null, null]}, "c": {"300 K": [0.64, 3.0, null, null], "600 K": [0.82, 2.9, null, null], "900 K": [1.5, 2.8, null, null]}}, "undoped_seebeck_coefficient_microvolt_per_K": {"300 K": -128, "600 K": -91, "900 K": -79}, "undoped_seebeck_coefficient_with_scattering_by_density_of_states_microvolt_per_K": {"300 K": -105, "600 K": -50, "900 K": -39}, "undoped_seebeck_coefficient_by_axis_microvolt_per_K": {"a": {"300 K": -129, "600 K": -92, "900 K": -79}, "c": {"300 K": -128, "600 K": -91, "900 K": -78}}, "undoped_conductivity_over_relaxation_time_1e18_per_ohm_m_s": {"300 K": 0.15, "600 K": 0.67, "900 K": 1.4}, "undoped_conductivity_over_relaxation_time_by_axis_1e18_per_ohm_m_s": {"a": {"300 K": 0.16, "600 K": 0.67, "900 K": 1.4}, "c": {"300 K": 0.15, "600 K": 0.65, "900 K": 1.4}}, "undoped_carriers_of_each_sign_per_cm3": {"300 K": 1.5e+17, "600 K": 1.2e+18, "900 K": 3.6e+18}, "fermi_level_above_the_conduction_band_bottom_eV": {"300 K": [0.13, 0.33, null, null], "600 K": [0.13, 0.32, null, null], "900 K": [0.17, 0.29, null, null]}, "conductivity_mass_in_electron_masses": {"300 K": [0.043, 0.091, null, null], "600 K": [0.059, 0.096, null, null], "900 K": [0.083, 0.1, null, null]}, "seebeck_mass_in_electron_masses": {"300 K": [0.028, 0.062, null, null], "600 K": [0.038, 0.063, null, null], "900 K": [0.053, 0.068, null, null]}, "highest_power_factor_over_relaxation_time_1e10_W_per_m_K2_s": {"300 K": 0.49, "600 K": 1.8, "900 K": 4.3}, "doping_at_that_power_factor_per_cm3": {"300 K": 1e+19, "600 K": 2e+19, "900 K": 4e+19}, "seebeck_coefficient_at_that_power_factor_microvolt_per_K": {"300 K": -40, "600 K": -65, "900 K": -79}, "with_a_coefficient_of_at_least_100_microvolt_per_K": {"highest_power_factor_over_relaxation_time_1e10_W_per_m_K2_s": {"300 K": 0.43, "600 K": 1.5, "900 K": 3.5}, "doping_at_that_power_factor_per_cm3": {"300 K": 5e+17, "600 K": 4e+18, "900 K": 1e+19}, "seebeck_coefficient_at_that_power_factor_microvolt_per_K": {"300 K": -100, "600 K": -100, "900 K": -100}}, "gap_of_these_bands_eV": 0.09}, "ground_state": {"method": "r²SCAN+rVV10", "program": "dft", "energy_above_hull_meV_per_atom": 5, "magnetic_order": "none"}, "notes_on_the_results": {"notes": ["The undoped crystal's own electrons and holes change the coefficient by 10 μV/K or more up to 10¹⁸ per cm³ at 600 K and up to 10¹⁹ at 900 K, and the second set's often at heavier doping and lower temperature too. Those values hang on the gap, and on giving electrons and holes the same relaxation time. r²SCAN usually makes a gap too narrow. HSE06 gives these bands a gap of 0.45 eV.", "The bands have a gap of 0.09 eV, against a gap of 0.34 eV without spin–orbit coupling. A narrow gap or an overlap can change much with the method, and these results with it.", "Within 0.3 eV of their bottom, the conduction bands have minima at Γ (one valley).", "A null Seebeck coefficient at one doping is where the Fermi level would lie over 0.5 eV beyond the gap, which wasn't calculated.", "The highest power factor is sought among the dopings of 10¹⁷ to 10²¹ per cm³ that give the coefficient the carriers' own sign, and leave the Fermi level within 0.5 eV of the gap. At 900 K it is still rising at one of those limits. At 300, 600 and 900 K its coefficient is under 100 μV/K in size, so the carriers' own conduction of heat would leave a poor thermoelectric.", "The remaining notes are on the crystal's structure and ground state.", "In r²SCAN+rVV10, a gap as narrow as this crystal's is often half the real one, or less."]}, "run_times": {"this_property": ["r²SCAN single point, 2 runs (4 atoms): 6 s (64 k-points) and 9 s (256 k-points) on 4 vCPUs (AMD EPYC).", "r²SCAN single point with band energies, 3 runs (4 atoms, 150 k-points): from 7 s (bands at 3 k-points) to 12 s (bands at 90 k-points) on 4 vCPUs (AMD EPYC), summing to 27 s.", "r²SCAN+SOC single point with band energies, 3 runs (4 atoms, 150 k-points): from 18 s (bands at 3 k-points) to 28 s (bands at 39 k-points) on 4 vCPUs, summing to 65 s.", "r²SCAN+SOC single point with band energies (4 atoms, 150 k-points, bands at 64 k-points): 13 s on 16 vCPUs (AMD EPYC).", "BoltzTraP2, band interpolation and Boltzmann transport (4 atoms, 8 bands, 110 irreducible k-points): 9 s on 4 vCPUs (AMD EPYC).", "BoltzTraP2, band interpolation and search for valleys (4 atoms, 8 bands, 110 irreducible k-points): 9 s on 4 vCPUs (AMD EPYC).", "Together these used 12 vCPU-minutes."]}}